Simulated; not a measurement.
{"formula": "Li4SeO5", "space_group": "C2/c", "property": "point defect", "of": {"defect": "Cu on Li's site", "site": ["Li", "8f", 0.1063, 0.1717, 0.4432]}, "method": {"name": "HSE06 supercell at one k-point, with the atoms held where r²SCAN left them after a search in PBEsol, and corrected for its size", "program": "VASP 6.6.1, with our DFT code for the band gap and the permittivities, and pydefect 0.10.1 for the correction", "known_error": "Twelve levels of V to Ni in five semiconductors, none an oxide or halide, lay 0.2 eV too near the valence band on average and up to 0.75."}, "notes": ["VASP then ran HSE06 on five of the defect's structures and on the perfect cell, with the atoms held. Those are the states that were stable in r²SCAN or might become so, with any other spin that lay lowest in PBEsol but that neither of the two could hold, and the hybrid hasn't tested any other charge. The valence-band top is the perfect cell's highest level, moved by r²SCAN's step from its k-point to the true top, and the gap of 4.8 eV is HSE06's by our DFT code.", "Where Cu has a partly filled d or f shell, its levels are less sure, since its structures and spins come from semilocal functionals, and a hybrid too can misplace such a shell.", "Each charge's spin was chosen at a k-point that splits degenerate levels, and in PBEsol unless another came close there, so a higher one may be the true one. An electron that might trap itself beside it wasn't sought. Only the nearest neighbours are listed, so longer bonds may be left out.", "The remaining notes are on the crystal's structure and ground state.", "The gap in r²SCAN is typically 20 to 30% too narrow, by our tests."], "caution": "Some of these results are doubtful; see the notes after them.", "values": {"host_band_gap_eV": 4.81, "stable_charges": [2, 1, 0, -2], "transition_levels": [{"charges": "+2/+1", "above_valence_band_eV": 0.35, "below_conduction_band_eV": 4.46}, {"charges": "+1/0", "above_valence_band_eV": 2.71, "below_conduction_band_eV": 2.09}, {"charges": "0/-2", "above_valence_band_eV": 4.44, "below_conduction_band_eV": 0.36}]}, "structure": {"cell": {"a": 8.692, "b": 5.725, "c": 7.797, "beta": 98.22}, "sites": [["Li", "8f", 0.1063, 0.1717, 0.4432], ["Li", "8f", 0.1984, 0.3354, 0.1464], ["Se", "4e", 0, 0.6714, 0.25], ["O", "4e", 0, 0.3711, 0.25], ["O", "8f", 0.0889, 0.1785, 0.9265], ["O", "8f", 0.178, 0.3288, 0.6596]], "relaxed_in": "r²SCAN", "starting_structure": "a calculated one from the Materials Project"}, "ground_state": {"method": "r²SCAN", "program": "our DFT code", "energy_above_hull_meV_per_atom": 0, "magnetic_order": "none"}, "notes_on_the_results": {"notes": ["Charges from +2 to −2 were calculated, in a supercell of 80 atoms whose images lie 9.7 Å apart. There, at one mean-value k-point, away from Γ, VASP relaxed 19 defect structures with PBEsol, and then, with r²SCAN, the best at each charge that the defect held. A relaxation stops, often at its first step in the second functional, once it is predicted to gain under 4 meV more in the first or 8 meV in the second, and that gain is counted. One that runs out of steps may have up to 50 meV left. The size correction (after Kumagai and Oba) uses a static permittivity of 5.8 to 12.8 by axis. Of two sites it is on the one that is lowest at a charge of 0, by 0.30 eV in PBEsol. Its other charges were started only there, and on another site its levels may differ.", "As the Fermi level rises through the gap, the defect's charge goes from +2 to +1, then 0, then −2. (+2/+1) lies 0.35 eV above the valence-band top and 4.46 eV below the conduction-band bottom. (+1/0) lies 2.71 eV above the valence-band top and 2.09 eV below the conduction-band bottom. (0/−2) lies 4.44 eV above the valence-band top and 0.36 eV below the conduction-band bottom. It takes more than one electron at once (negative U), and there the charge −1 lies 0.16 eV higher.", "Counting from the valence-band top, the study from r²SCAN's energies, in the same gap, has (+2/+1) at 0.79 eV; (+1/0) at 2.51 eV; (0/−2) at 4.23 eV.", "At a charge of 0, it has 5 O at 2.01 to 2.22 Å, where Li had 5 O at 1.93 to 2.14 Å. At a charge of +1, with one unpaired electron and 74% of the atoms' spin on one Cu, it has 5 O at 1.91 to 2.19 Å, where Li had 5 O at 1.93 to 2.14 Å. At a charge of −2, it has 4 O at 1.80 to 2.28 Å, where Li had 5 O at 1.93 to 2.14 Å (of which 1 O is now 2.51 Å away), and lies 0.3 Å off the site, and one O atom has moved 1.1 Å off its site. At a charge of +2, it has 4 O at 1.76 to 1.90 Å, where Li had 5 O at 1.93 to 2.14 Å (of which 1 O is now 2.28 Å away), and lies 0.3 Å off the site.", "At a charge of +2, HSE06 leaves a force of 0.9 eV/Å, net of any in the perfect cell, on an atom, so that state might gain up to some tenths of an eV by relaxing.", "In the study in r²SCAN, the last hole at a charge of +2 is bound hardly more deeply, if at all, than one that traps itself in the perfect crystal, which gains 0.94 eV with its self-interaction avoided. So it may belong or pass to the host, and that charge may not be stable. In the study in r²SCAN, the last electron at a charge of −2 is bound hardly more deeply, if at all, than one that traps itself in the perfect crystal, which gains 0.98 eV with its self-interaction avoided. So it may belong or pass to the host, and that charge may not be stable. HSE06 often makes so wide a gap too narrow, by a few tenths of an eV or, in the widest, by over 2 eV, so levels may lie further from one edge or both than is given, and one just inside the true gap may be missed.", "The remaining notes are on the crystal's structure and ground state.", "Learned potentials relaxed some other structures of this formula and put them higher, and DFT didn't calculate them, so one may still be lower."]}, "run_times": {"this_property": ["Our DFT code, r²SCAN single point (20 atoms, 48 k-points): 14 s on 4 vCPUs (Intel Xeon Platinum 8175M).", "Our DFT code, HSE06 single point with band energies (20 atoms, 30 k-points, bands at 2 k-points): 23 s on 16 vCPUs (AMD EPYC).", "Our DFT code, r²SCAN single point with band energies (20 atoms, 108 k-points, bands at 4 k-points): 7 s on 4 vCPUs (AMD EPYC).", "Our DFT code, r²SCAN DFPT Γ-point phonons, permittivity and Born charges with their ground state (20 atoms, 48 k-points, further k-points of its own for the field's response): 25 s on 16 vCPUs (AMD EPYC).", "pydefect, finite-size charge corrections, 23 runs: 2 to 3 s each on 4 vCPUs (AMD EPYC), summing to 58 s.", "Its runs, timed or not, include those on the perfect crystal, and the semilocal search for the defect's structures."]}}